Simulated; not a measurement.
{"material": "amorphous SiO₂/largely crystalline HfO₂ with an oxide layer of 75% Na and 25% In", "family": "dipole layers between amorphous silica and largely crystalline hafnia", "design": {"dopant": "In", "codopant": "Na", "share": 75}, "added_cations_1e14_per_cm2": {"In": 1.81, "Na": 5.44}, "method": "Learned potentials made this structure. NEP89 quenched the two films, and PET-MAD relaxed them, and then, with every mass set to 25 u, melted the middle of the stack at 5000 K, held it at 3200 K for 4.5 ps, cooled it to 1400 K in 9 ps and then to 100 K, and relaxed it. r²SCAN at 500 eV (PAW, Γ point, dipole correction) then relaxed it for up to 12 steps, towards 0.12 eV/Å. Atoms tagged 0 stayed where the potentials put them, and those tagged 2 moved as one body. The undoped stacks' and crystalline oxides' values were calculated beforehand in the DFT code, with the same PAW files. A threshold shift is the vacuum step of a blank, which is the same stack with a layer of HfO₂, less this stack's.", "check_against_measurements": "This method missed its check: for six elements, differences between mean shifts were 0.32 V off, where 0.25 was allowed and predicting no change gives 0.44. That supports a large change's direction, and not its size. The other quantities are unchecked. No measured shift was compared for In. No measured shift was compared for Na.", "limits": "There is no silicon channel, gate metal or fixed charge, and the layer was put at the interface by hand. The potentials have no explicit long-range electrostatics. PET-MAD's energies favour large dipoles more than r²SCAN's do, so it probably exaggerates differences between layers. The slab's free faces can set its gap. The melt's height is fixed by an assumed volume for each oxide, which the added thickness mostly repeats.", "note": "This is one small glass. Its step scatters from glass to glass by 0.6 to 1.2 V, depending on the layer, so only the mean of many is a prediction. A state's shares are as the DFT code divides it among the atoms, and another division would give other shares.", "zero_of_the_shifts": "The blank only adds HfO₂ to HfO₂, which should shift nothing, yet its vacuum step lies 0.26 ± 0.05 V from that of the stack with no layer, for an unknown cause. So the zero of these shifts is unsure by about that much, and those from the blank were mostly more negative than the measured ones.", "threshold_shift_of_all_cells_V": {"mean": -1.382, "standard_error": 0.087, "cells": 126, "mean_from_the_stack_with_no_layer": -1.115}, "r2SCAN": {"vacuum_step_hafnia_less_silica_eV": 0.713, "slab_gap_eV": 2.337, "highest_filled_state_shares": {"O": 0.9, "Si": 0.0, "Hf": 0.05, "Na": 0.05, "In": 0.0}, "lowest_empty_state_shares": {"O": 0.53, "Si": 0.03, "Hf": 0.04, "Na": 0.05, "In": 0.35}, "threshold_shift_V": -2.096, "largest_force_left_eV_per_angstrom": 0.632, "dopants": {"In": {"effective_coordination_number": 3.89, "oxygen_bond_angstrom": 2.08, "share_of_its_oxygens_on_Si": 0.14, "share_of_its_oxygens_on_Hf": 0.86}, "Na": {"effective_coordination_number": 3.3, "oxygen_bond_angstrom": 2.319, "share_of_its_oxygens_on_Si": 0.58, "share_of_its_oxygens_on_Hf": 0.53}}, "Si_O_Si_bridges": 45, "oxygens_on_one_Si": 6, "O_O_bonds": 0}, "structure_from_the_learned_potentials": {"cell_angstrom": [10.5, 10.5, 28.0], "elements": "O O O O O O O O Si O Si O O O Si O Si O O Si O Si O O Si Si Si O O O Si O O O Si O Si O O O Si O O O O O O O O Si Si Si Si O Si O O O O Si O O Si O Si O Si O O O Si Si Hf O O Hf Hf O O O O Hf O O O O O Hf O Hf O O O O Hf O O Hf O Hf O Hf O O O O O O Hf O O O O Hf Hf Hf O Hf O O Hf O O O Hf O Hf O O O Hf Hf O O Hf O Hf O O O Hf O Hf O O Na Na O O O Na In O Na In Na Na O", "tags": "00101010110110110010100000011110010101010110100010100010111100111010101121212222121221211112112121121212221122221211212211212212212211211112121111111111111111", "positions_angstrom": [[5.346, 7.885, 5.32], [6.791, 5.822, 5.721], [7.551, 8.941, 11.905], [0.037, 2.566, 6.536], [6.351, 6.422, 11.794], [3.437, 4.273, 7.955], [8.63, 5.269, 12.036], [1.665, 0.792, 5.568], [3.61, 9.031, 11.024], [7.08, 1.78, 10.047], [1.586, 2.216, 6.33], [7.266, 4.954, 9.75], [0.273, 6.63, 11.305], [2.336, 8.826, 7.066], [6.794, 1.825, 8.447], [1.75, 3.419, 9.796], [7.77, 0.373, 6.169], [4.191, 5.452, 5.696], [6.63, 3.636, 11.923], [1.474, 7.513, 7.543], [5.162, 1.498, 11.948], [8.383, 5.905, 5.99], [7.542, 0.557, 7.764], [5.347, 9.317, 7.516], [9.937, 8.491, 5.78], [5.214, 8.133, 8.631], [2.143, 9.734, 5.705], [0.5, 4.083, 11.972], [4.936, 8.67, 11.884], [3.909, 8.532, 9.511], [8.182, 10.115, 12.942], [5.153, 6.782, 7.716], [8.458, 3.424, 7.856], [2.792, 2.675, 12.032], [2.932, 2.97, 8.77], [3.151, 0.078, 11.17], [5.375, 6.476, 6.119], [7.708, 9.7, 14.431], [8.534, 5.994, 7.615], [2.339, 8.118, 11.475], [9.028, 3.075, 6.358], [7.578, 1.161, 12.605], [9.816, 4.828, 9.693], [8.937, 9.77, 5.87], [2.598, 5.443, 11.107], [9.098, 7.178, 5.244], [3.725, 9.862, 5.264], [1.899, 6.135, 6.763], [5.737, 2.62, 7.71], [8.52, 4.809, 8.726], [6.34, 8.02, 11.366], [2.922, 4.879, 6.524], [5.168, 9.394, 5.888], [10.449, 7.977, 7.235], [6.522, 9.464, 15.556], [0.84, 8.941, 5.001], [6.412, 8.056, 9.731], [9.731, 10.14, 12.73], [5.686, 0.35, 15.56], [1.996, 3.915, 11.325], [6.382, 10.398, 5.455], [2.355, 1.893, 7.716], [1.796, 6.8, 10.699], [3.984, 2.201, 9.749], [6.646, 2.026, 11.602], [8.192, 1.866, 5.661], [3.737, 1.599, 11.225], [2.261, 3.598, 5.732], [1.603, 7.163, 9.136], [8.988, 4.465, 5.506], [10.028, 5.178, 11.264], [7.15, 5.069, 11.37], [3.941, 2.415, 22.574], [0.481, 7.485, 15.474], [2.652, 4.168, 22.944], [5.539, 7.602, 17.629], [1.276, 4.167, 21.474], [0.154, 9.418, 21.177], [7.933, 5.91, 20.983], [7.928, 9.412, 20.983], [2.749, 4.614, 14.239], [3.938, 9.415, 22.574], [6.902, 2.373, 17.398], [5.407, 5.916, 21.176], [5.092, 7.665, 22.995], [6.778, 4.2, 19.29], [2.68, 9.416, 20.991], [5.642, 4.146, 17.583], [1.654, 5.766, 17.279], [0.273, 4.122, 17.714], [9.322, 4.174, 19.161], [7.898, 7.664, 22.935], [4.075, 0.742, 19.112], [9.714, 9.463, 17.227], [1.275, 7.668, 21.476], [9.361, 7.724, 19.062], [2.647, 0.666, 22.945], [2.991, 9.415, 18.883], [1.555, 7.604, 19.279], [3.944, 5.915, 22.572], [1.675, 2.608, 17.377], [6.527, 4.167, 21.469], [4.398, 2.46, 17.213], [10.338, 7.668, 22.999], [5.094, 4.166, 22.996], [2.65, 7.668, 22.947], [4.461, 5.884, 17.197], [1.535, 4.202, 19.372], [9.186, 9.415, 22.566], [2.683, 5.919, 20.99], [0.156, 2.418, 21.178], [5.402, 9.418, 21.179], [9.627, 2.449, 17.32], [9.188, 2.416, 22.567], [5.512, 0.742, 17.663], [0.427, 0.714, 17.391], [5.09, 0.667, 22.998], [2.967, 2.451, 18.886], [7.896, 0.668, 22.932], [10.336, 0.666, 22.996], [0.36, 7.779, 17.516], [7.011, 5.978, 17.356], [7.899, 4.169, 22.944], [4.07, 7.574, 19.087], [6.519, 0.667, 21.466], [7.93, 2.424, 20.983], [8.313, 9.472, 18.821], [0.159, 5.918, 21.183], [10.341, 4.165, 22.998], [1.582, 0.707, 19.268], [1.273, 0.667, 21.474], [9.188, 5.914, 22.569], [7.073, 9.459, 17.144], [6.8, 7.703, 19.281], [6.522, 7.667, 21.466], [4.102, 4.179, 19.05], [2.965, 5.884, 18.835], [6.801, 0.594, 19.297], [4.541, 9.402, 17.519], [2.682, 2.413, 20.992], [8.265, 5.99, 18.948], [5.404, 2.418, 21.178], [8.267, 2.371, 18.879], [0.808, 0.933, 15.51], [5.845, 8.001, 15.488], [4.774, 5.772, 14.787], [0.203, 2.499, 14.111], [9.597, 5.914, 17.34], [9.352, 0.664, 19.079], [1.721, 9.382, 17.366], [6.967, 2.11, 15.069], [8.322, 5.108, 15.794], [10.191, 4.37, 15.329], [2.866, 2.443, 15.444], [1.38, 5.74, 15.082], [10.089, 8.878, 11.032], [0.287, 9.504, 14.658], [6.508, 4.283, 15.45]]}, "structure_after_r2SCAN": {"cell_angstrom": [10.5, 10.5, 28.0], "elements": "O O O O O O O O Si O Si O O O Si O Si O O Si O Si O O Si Si Si O O O Si O O O Si O Si O O O Si O O O O O O O O Si Si Si Si O Si O O O O Si O O Si O Si O Si O O O Si Si Hf O O Hf Hf O O O O Hf O O O O O Hf O Hf O O O O Hf O O Hf O Hf O Hf O O O O O O Hf O O O O Hf Hf Hf O Hf O O Hf O O O Hf O Hf O O O Hf Hf O O Hf O Hf O O O Hf O Hf O O Na Na O O O Na In O Na In Na Na O", "tags": "00101010110110110010100000011110010101010110100010100010111100111010101121212222121221211112112121121212221122221211212211212212212211211112121111111111111111", "positions_angstrom": [[5.346, 7.885, 5.32], [6.791, 5.822, 5.721], [7.593, 8.972, 11.673], [0.037, 2.566, 6.536], [6.445, 6.418, 11.8], [3.437, 4.273, 7.955], [8.709, 5.164, 11.978], [1.665, 0.792, 5.568], [3.626, 9.014, 11.015], [7.092, 1.976, 9.834], [1.586, 2.216, 6.33], [7.276, 4.975, 9.738], [0.296, 6.591, 11.27], [2.336, 8.826, 7.066], [6.79, 1.926, 8.274], [1.968, 3.414, 9.963], [7.77, 0.373, 6.169], [4.191, 5.452, 5.696], [6.642, 3.6, 11.864], [1.474, 7.513, 7.543], [5.339, 1.343, 11.725], [8.383, 5.905, 5.99], [7.542, 0.557, 7.764], [5.347, 9.317, 7.516], [9.937, 8.491, 5.78], [5.214, 8.133, 8.631], [2.143, 9.734, 5.705], [0.601, 4.026, 11.885], [4.958, 8.594, 11.844], [3.906, 8.51, 9.491], [8.487, 10.156, 12.459], [5.153, 6.782, 7.716], [8.458, 3.424, 7.856], [3.078, 2.633, 12.012], [2.932, 2.97, 8.77], [3.225, 0.065, 11.118], [5.375, 6.476, 6.119], [8.27, 9.816, 14.012], [8.534, 5.994, 7.615], [2.348, 8.139, 11.486], [9.028, 3.075, 6.358], [7.853, 1.214, 12.244], [9.849, 4.805, 9.627], [8.937, 9.77, 5.87], [2.689, 5.548, 10.839], [9.098, 7.178, 5.244], [3.725, 9.862, 5.264], [1.899, 6.135, 6.763], [5.768, 2.606, 7.378], [8.52, 4.809, 8.726], [6.377, 8.005, 11.322], [2.922, 4.879, 6.524], [5.168, 9.394, 5.888], [10.449, 7.977, 7.235], [6.918, 9.637, 14.93], [0.84, 8.941, 5.001], [6.424, 7.993, 9.682], [9.94, 10.09, 11.902], [6.083, 0.517, 14.846], [2.271, 4.066, 11.595], [6.382, 10.398, 5.455], [2.355, 1.893, 7.716], [1.805, 6.845, 10.666], [4.093, 2.115, 9.586], [6.747, 2.023, 11.408], [8.192, 1.866, 5.661], [3.865, 1.566, 11.096], [2.261, 3.598, 5.732], [1.498, 7.317, 9.137], [8.988, 4.465, 5.506], [10.132, 5.095, 11.21], [7.207, 5.039, 11.37], [4.272, 2.643, 21.846], [0.818, 7.709, 14.744], [2.983, 4.396, 22.216], [5.854, 7.842, 16.965], [1.607, 4.395, 20.746], [0.484, 9.645, 20.449], [8.264, 6.138, 20.255], [8.259, 9.64, 20.255], [2.704, 4.682, 13.176], [4.269, 9.643, 21.846], [7.199, 2.619, 16.652], [5.738, 6.144, 20.448], [5.423, 7.893, 22.267], [7.103, 4.439, 18.544], [3.01, 9.643, 20.263], [5.932, 4.373, 16.865], [2.033, 5.846, 16.431], [0.575, 4.317, 16.987], [9.641, 4.387, 18.427], [8.228, 7.892, 22.207], [4.4, 0.97, 18.382], [9.997, 9.668, 16.53], [1.606, 7.896, 20.748], [9.695, 7.951, 18.373], [2.978, 0.893, 22.217], [3.308, 9.643, 18.16], [1.873, 7.775, 18.491], [4.274, 6.143, 21.844], [1.969, 2.794, 16.632], [6.858, 4.395, 20.741], [4.697, 2.665, 16.445], [10.669, 7.896, 22.271], [5.425, 4.394, 22.268], [2.98, 7.896, 22.219], [4.769, 6.138, 16.472], [1.856, 4.431, 18.622], [9.517, 9.643, 21.838], [3.014, 6.147, 20.262], [0.487, 2.646, 20.45], [5.733, 9.646, 20.451], [9.916, 2.662, 16.55], [9.519, 2.644, 21.839], [5.827, 0.964, 16.95], [0.726, 0.897, 16.689], [5.42, 0.895, 22.27], [3.271, 2.667, 18.144], [8.227, 0.896, 22.204], [10.667, 0.894, 22.268], [0.65, 8.024, 16.79], [7.341, 6.24, 16.658], [8.23, 4.397, 22.216], [4.387, 7.8, 18.385], [6.85, 0.895, 20.738], [8.261, 2.652, 20.255], [8.644, 9.694, 18.153], [0.49, 6.146, 20.455], [10.672, 4.393, 22.27], [1.91, 0.921, 18.531], [1.604, 0.895, 20.746], [9.519, 6.142, 21.841], [7.35, 9.623, 16.529], [7.129, 7.918, 18.586], [6.853, 7.895, 20.738], [4.414, 4.396, 18.301], [3.271, 6.101, 18.082], [7.13, 0.842, 18.56], [4.828, 9.628, 16.78], [3.012, 2.641, 20.264], [8.605, 6.22, 18.249], [5.735, 2.646, 20.45], [8.568, 2.601, 18.142], [1.094, 1.048, 14.798], [6.217, 8.194, 14.777], [5.096, 6.162, 14.134], [-0.088, 2.545, 13.836], [9.946, 6.158, 16.639], [9.679, 0.905, 18.349], [2.027, 9.604, 16.644], [6.967, 2.47, 14.378], [8.553, 5.45, 15.089], [10.371, 4.612, 14.634], [3.033, 2.38, 14.659], [1.519, 5.887, 14.351], [9.883, 8.71, 10.219], [0.778, 9.664, 13.763], [6.718, 4.62, 14.748]]}, "run_times": ["melt and quench of 2 cells with the learned potential PET-MAD, 64 runs (158 atoms): 2,750 to 7,012 s each on 4 vCPUs (AMD EPYC, Intel Xeon).", "r²SCAN relaxation, 126 runs (158 atoms): 117 to 786 s each on 16 vCPUs (AMD EPYC, Intel Xeon).", "HSE06 single point, 4 runs (158 atoms): 365 to 646 s each on 16 vCPUs (AMD EPYC)."]}